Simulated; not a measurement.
{"what": "the In 3d, O 1s and Al 2p XPS lines at a defect", "defect": "In in place of Al", "place": "5.1 Å into the amorphous Al₂O₃ from interface 1, amorphous InGaZnO₄ under amorphous Al₂O₃", "stack": "amorphous Al₂O₃ on amorphous InGaZnO₄", "series": ["XPS lines: In on the Al site of amorphous Al₂O₃ in a stack of amorphous Al₂O₃ on amorphous InGaZnO₄, by its depth at interface 1, amorphous InGaZnO₄ under amorphous Al₂O₃"], "model": "The clean cell has 270 atoms and is 11.0 × 11.0 Å in the plane. It repeats 14 Å of amorphous InGaZnO₄ and 11 Å of amorphous Al₂O₃, with no vacuum. The periodic stack has 14 Å of amorphous InGaZnO₄ and 11 Å of amorphous Al₂O₃, with two abrupt interfaces and no hydrogen. Both glasses were melted and quenched together, with walls to keep their cations from mixing, on the learned potential NEP89, and then annealed on the learned potential PET-MAD, while a restraint kept the layers from polarising along the normal. This one was chosen from 8 that r²SCAN relaxed, by their energies, gaps, built-in fields and odd coordinations. r²SCAN aged it by keeping whichever of 630 local disturbances lowered it, and relaxed its atoms and its period at a fixed area. The disorder of so small a cell leaves a built-in field of about 0.4 V/nm in the amorphous InGaZnO₄, in r²SCAN. It is one model of many possible local structures.", "method": "XPS binding energies by ΔSCF in VASP 6.6.1, with plane waves to 420 eV and PAW potentials, in the screened hybrid HSE06, the meta-GGA r²SCAN and the GGA PBEsol, each self-consistent. A binding energy is the total energy with one core electron taken from one atom, less the ground state's, with the atoms held. The valence electrons relax about the hole. The hole is spherical and has no spin, and the other core electrons are frozen, so there are no multiplets, spin–orbit splittings, satellites or widths. The structures were relaxed beforehand in our DFT code's HSE06. The runs have the one k-point (¼, ¼, ¼). The electron leaves the cell, and the hole's periodic images are removed by this study's own solution of Komsa and Pasquarello's model, with the layers' calculated optical permittivities. That leaves a lone hole at its nearest interface, with the thick layer on each side going on for ever, and with any layer of under 8.5 Å between them as it is. No layer has free carriers. The defect has the lowest form that a search found near its site, from starts that were built by rule or proposed by learned potentials. It's named as it was built, and its bonds show what it became. Only a few of the added and near atoms have a hole. Most near ones were picked for a bond to an added atom or for the largest change of their potential in our DFT code, so they aren't typical. Each charge has the spin that a search for lower electronic states found in our DFT code, and keeps it with the hole. Of the charges that stayed at the defect, those given are up to three that HSE06 has lowest as the Fermi level crosses the upper half of the gap of amorphous InGaZnO₄, with the one at its top, and the neutral one of a bare O vacancy. None under −4 was tried, and those over +4 only for some impurities and added protons. The defect's own images are removed by that model too, with static permittivities, and its cell is lined up with the clean stack at the far atoms. The PAW files are Al_GW, Ga_d, In_d, O and Zn. VASP's warning from BRMIX comes once, as a charged cell's run starts from neutral atoms' densities, and is harmless there. Where mixing didn't settle, a run went on by direct minimisation, and any error from FEXCP is that first try's.", "known_errors": "Against measurements, this study's HSE06 values (r²SCAN's at metals) were off on average by 0.32 eV (28.4%) in 55 shifts of atoms at interfaces or defects (with the right sign in 50 of the 51 of 0.3 eV or more), 0.33 eV (12.1%) in 16 shifts between layers (with the right sign in 16 of the 16 of 0.3 eV or more) and 0.42 eV (42% of a typical shift of 1 eV) in 38 lines counted from another element's or from a metal's Fermi level. Our marks are 25% with nine right signs in ten for each of the first two groups, and 0.5 eV for the third. By those, the first misses. Without GeO₂'s values, whose miss led us to change Ge's PAW file, the first group was 0.29 eV (26.6%) off, and the first misses. 49 more measured values have no calculated one. A measured peak's assignment to a bonding is itself often inferred, and some were measured on another shell, as Ga's and Ge's 3d. Of the shifts in the first two groups, In's 2 were 0.20 eV (41%) off, too small; O's 12 were 0.50 eV (32.1%) off. As a test of the frozen core, HSE06's shifts between gas molecules were set against all-electron ΔSCF in PySCF: In 3d was, in one shift, within 0.01 eV (1%); O 1s was, on average over 15 shifts, 0.02 eV (1%) off; Al 2p was, on average over 2 shifts, 0.15 eV (12%) off. In r²SCAN, a cell of twice the area moved six shifts in three clean stacks by up to 0.04 eV (4% of a shift of 1 eV), and a 4 × 4 mesh of k-points by up to 0.01. A shift between two layers includes this model's interface dipole. Its error can only be judged from the band offsets, which have the functional's own error too. In our DFT code's HSE06 its barrier for holes from amorphous InGaZnO₄ into amorphous Al₂O₃, as a mean over its interfaces, is 1.21 eV (127%) under one laboratory's measurement, and has the opposite sign, so which side's band edge is the higher is probably wrong here. Over this study's defects the size checks average 0.02, 0.03 and 0.07 eV at charges 0, ±1 and ±2 (about 9, 3 and 6% of the initial-state changes), though far-reaching forms have none. At ±3 and ±4, where few have one, the correction for the defect's images averages 0.4 eV (25%). No higher charge has one, so those are the least sure. ", "conventions": "A shift is positive where the binding energy is higher, and counts from a layer's mean line in the clean stack: In 3d and O 1s from that of the amorphous InGaZnO₄ and O 1s and Al 2p from that of the amorphous Al₂O₃. A mean line is that of the layer's regular inner atoms, with their mean initial state and the mean screening of up to three of them. A shift's initial-state part is that of the core's Kohn–Sham level in the ground state, and its final-state part is the rest, which comes from how the hole is screened. Where both layers have an element, each atom's shift counts from the layer in which it lies. No shift between the two layers is given, since this model's interface dipole is probably far from a real stack's. Each binding energy is calculated as a difference from the same line in a gas, and put on an absolute scale by the measured O 1s at 539.9 eV in H₂O (as given in Huang, J. Chem. Theory Comput., 20, 7990, 2024) and Al 2p at 79.33 eV in Al(C₅H₇O₂)₃ (as given in Schaaf, Lawrence Berkeley Laboratory preprint LBL-4176, 1975, on an old scale that is probably about 0.2 eV low). A shift uses no measured value. The valence edge of amorphous InGaZnO₄ is its bulk's, at the layer's middle in the clean stack, in each functional's own bands, and a crystal's includes spin–orbit coupling. Its distance from this cell's last filled level is our DFT code's, with r²SCAN's for PBEsol. A measurement from the Fermi level is higher by that level's height over the edge. An IAO charge is an atom's charge in our DFT code's intrinsic atomic orbitals, in HSE06, without the hole. Atoms keep their numbers in the clean stack. A depth counts from the plane that divides two layers, which an interface's own atoms can lie on either side of. Interface 1 is amorphous InGaZnO₄ under amorphous Al₂O₃. Interface 2 is amorphous InGaZnO₄ over amorphous Al₂O₃. Added atoms follow the last. A change is an atom's binding energy with the defect, less its own in the clean stack. Places in Å count from the defect's centre, with z across the layers. A size check is what a cell of twice the area, relaxed again, would add to a line's initial-state part, going by the potential at that atom in our DFT code's HSE06. The values don't include it.", "mean_lines_of_the_clean_stack": [{"line": "In 3d", "layer": "amorphous InGaZnO₄", "inner_atoms": 13, "of_which_a_hole_counts_in_the_mean": 3, "shift_eV": "the zero", "In 3d binding energy from the valence edge of amorphous InGaZnO₄, less that of gaseous InCl₃ from the vacuum, eV": {"HSE06": -11.09, "r²SCAN": -10.32, "PBEsol": -10.08}, "standard_deviation_of_their_initial_state_shifts_in_PBEsol_eV": 0.17, "slope_of_the_layer's_initial_state_shifts_along_z_in_PBEsol_eV_per_nm": -0.08, "part of the line that is screening by the other layers, in the continuum model, eV": 0.02}, {"line": "O 1s", "layer": "amorphous InGaZnO₄", "inner_atoms": 45, "of_which_a_hole_counts_in_the_mean": 3, "shift_eV": "the zero", "O 1s binding energy from the valence edge of amorphous InGaZnO₄, eV": {"HSE06": 527.74, "r²SCAN": 528.57, "PBEsol": 528.93}, "standard_deviation_of_their_initial_state_shifts_in_PBEsol_eV": 0.34, "slope_of_the_layer's_initial_state_shifts_along_z_in_PBEsol_eV_per_nm": -0.08, "part of the line that is screening by the other layers, in the continuum model, eV": 0.02}, {"line": "Al 2p", "layer": "amorphous Al₂O₃", "inner_atoms": 25, "of_which_a_hole_counts_in_the_mean": 3, "shift_eV": "the zero", "Al 2p binding energy on a scale that puts the mean O 1s line of the amorphous Al₂O₃ at 531 eV, eV": {"HSE06": 74.56, "r²SCAN": 74.51, "PBEsol": 74.42}, "standard_deviation_of_their_initial_state_shifts_in_PBEsol_eV": 0.38, "slope_of_the_layer's_initial_state_shifts_along_z_in_PBEsol_eV_per_nm": 0.22, "part of the line that is screening by the other layers, in the continuum model, eV": -0.04}, {"line": "O 1s", "layer": "amorphous Al₂O₃", "inner_atoms": 40, "of_which_a_hole_counts_in_the_mean": 3, "shift_eV": "the zero", "standard_deviation_of_their_initial_state_shifts_in_PBEsol_eV": 0.42, "slope_of_the_layer's_initial_state_shifts_along_z_in_PBEsol_eV_per_nm": 0.22, "part of the line that is screening by the other layers, in the continuum model, eV": -0.05}], "the_same_atoms_in_the_clean_stack": [{"atom": "O213", "place": "4.4 Å into the amorphous Al₂O₃ from interface 1", "bonds_angstrom": {"Al167": 1.773, "Al189": 1.868, "Al186": 1.917}, "bond_angles_degrees": [94, 111, 119], "iao_charge": -0.88, "O 1s shift, eV": {"HSE06": 0.22, "r²SCAN": 0.22, "PBEsol": 0.21}, "parts_of_PBEsol's_shift_eV": {"initial_state": 0.29, "final_state": -0.08}}, {"atom": "Al167", "place": "5.5 Å into the amorphous Al₂O₃ from interface 1", "bonds_angstrom": {"O234": 1.718, "O201": 1.723, "O220": 1.764, "O213": 1.773}, "iao_charge": 1.38, "Al 2p shift, eV": {"HSE06": -0.4, "r²SCAN": -0.41, "PBEsol": -0.35}, "parts_of_PBEsol's_shift_eV": {"initial_state": -0.44, "final_state": 0.09}}], "with_the_defect": [{"charge": "0", "net_spin_moment_mu_B": 0, "Fermi levels at which our DFT code's HSE06 has it lowest of the charges that stayed at the defect, in eV over the valence edge of amorphous InGaZnO₄ where that layer comes nearest, in a gap of 2.62 eV": [0.0, 2.62], "place": "5.1 Å into the amorphous Al₂O₃ from interface 1", "new_bonds_angstrom": {"O66–In271": 2.1, "Al146–O213": 2.01, "O196–In271": 2.03, "O207–In271": 2.01, "O213–In271": 2.13, "O239–In271": 2.02}, "atoms_with_a_hole": [{"atom": "In271", "which": "added", "place": "5.1 Å into the amorphous Al₂O₃ from interface 1", "bonds_angstrom": {"O207": 2.007, "O239": 2.024, "O196": 2.03, "O66": 2.097, "O213": 2.127}, "iao_charge": 1.3, "In 3d binding energy on a scale that puts the mean O 1s line of the amorphous Al₂O₃ at 531 eV, less that of gaseous InCl₃ from the vacuum, eV": {"HSE06": -8.85, "r²SCAN": -8.92, "PBEsol": -8.9}, "size_check_eV": -0.02}, {"atom": "O213", "which": "bonded to the added In", "place": "4.0 Å into the amorphous Al₂O₃ from interface 1", "bonds_angstrom": {"Al167": 1.825, "Al146": 2.013, "In271": 2.127, "Al186": 2.131}, "iao_charge": -0.84, "O 1s shift, eV": {"HSE06": 0.62, "r²SCAN": 0.59, "PBEsol": 0.55}, "parts_of_PBEsol's_shift_eV": {"initial_state": 1.05, "final_state": -0.5}, "change_eV": {"HSE06": 0.4, "r²SCAN": 0.37, "PBEsol": 0.34}, "parts_of_PBEsol's_change_eV": {"initial_state": 0.75, "final_state": -0.41}, "size_check_eV": -0.01}, {"atom": "Al167", "which": "3.0 Å from the defect's centre", "place": "5.4 Å into the amorphous Al₂O₃ from interface 1", "bonds_angstrom": {"O234": 1.725, "O220": 1.732, "O201": 1.741, "O213": 1.825}, "iao_charge": 1.35, "Al 2p shift, eV": {"HSE06": 0.0, "r²SCAN": -0.02, "PBEsol": 0.0}, "parts_of_PBEsol's_shift_eV": {"initial_state": -0.04, "final_state": 0.04}, "change_eV": {"HSE06": 0.4, "r²SCAN": 0.39, "PBEsol": 0.35}, "parts_of_PBEsol's_change_eV": {"initial_state": 0.4, "final_state": -0.05}, "size_check_eV": -0.04}], "near_atoms_angstrom": {"In271": [0.0, 0.0, 0.0], "O207": [0.51, -0.16, 1.94], "O239": [0.52, -1.92, -0.38], "O196": [-1.83, -0.87, 0.09], "O66": [1.86, 0.48, -0.83], "O213": [-0.58, 1.71, -1.12], "Al156": [-1.16, -2.6, -0.09], "Al186": [1.5, 2.07, -1.4], "Al167": [-1.15, 2.79, 0.23], "O201": [-0.13, 2.65, 1.63], "Al162": [0.49, -1.91, 2.55], "Al142": [2.11, 0.53, 2.53], "Al163": [3.14, -0.7, -1.01], "O212": [-0.84, -2.94, 1.64], "Al146": [-0.77, 1.43, -3.11], "O111": [2.49, 2.13, 1.55], "O210": [-1.68, -2.43, -2.12]}, "PBEsol's initial-state changes of the near atoms' lines, with no hole, eV": {"O207 1s": 0.26, "O239 1s": 0.05, "O196 1s": 0.2, "O66 1s": 0.37, "O213 1s": 0.75, "Al156 2p": 0.11, "Al186 2p": 0.09, "Al167 2p": 0.4, "O201 1s": 0.4, "Al162 2p": 0.01, "Al142 2p": 0.05, "Al163 2p": 0.15, "O212 1s": 0.01, "Al146 2p": 0.0, "O111 1s": 0.0, "O210 1s": -0.02}}], "agreement_of_the_functionals_on_the_changes": {"margin": 0.1, "all methods": {"on_each_atom's_sign": {"agree": 2, "disagree": 0}, "on_each_pair's_order": {"agree": 0, "disagree": 0, "too_close_to_tell": 1}}, "r²SCAN against HSE06": {"on_each_atom's_sign": {"agree": 2, "disagree": 0}, "on_each_pair's_order": {"agree": 0, "disagree": 0, "too_close_to_tell": 1}, "mean_difference": -0.02, "mean_absolute_difference_as_percent_of_the_mean_size": 5.0, "mean_absolute_difference_in_changes_between_atoms_as_percent_of_their_mean_size": null}, "PBEsol against HSE06": {"on_each_atom's_sign": {"agree": 2, "disagree": 0}, "on_each_pair's_order": {"agree": 0, "disagree": 0, "too_close_to_tell": 1}, "mean_difference": -0.055, "mean_absolute_difference_as_percent_of_the_mean_size": 13.8, "mean_absolute_difference_in_changes_between_atoms_as_percent_of_their_mean_size": null}}, "median minutes for one hole on 32 CPUs, with each functional starting from the last one's orbitals": {"PBEsol": 6.3, "r²SCAN": 5.1, "HSE06": 57.0}, "run_times": ["single points of the ground state in VASP, in PBEsol, then r²SCAN, then HSE06, 2 runs (270 atoms): 4,840 to 6,063 s each on 32 vCPUs (AMD EPYC, Intel Xeon).", "single points with a core hole in VASP, in PBEsol, then r²SCAN, then HSE06, 16 runs (270 atoms): 3,153 to 8,145 s each on 32 vCPUs (AMD EPYC, Intel Xeon)."]}